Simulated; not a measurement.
{"formula": "Na6(PO4)2·H2O", "space_group": "C2/c", "property": "electronic permittivity and Born charges", "method": {"name": "HSE06 perturbation theory, with the ions held, on the structure from r²SCAN", "program": "dft", "known_error": "In our tests of HSE06 on 19 crystals without moments, the electronic permittivity was typically 2% from the measured one, and at worst 35% too low, but no tested crystal was molecular or hydrogen-bonded."}, "notes": ["The indices and the reflectance, at normal incidence, hold well below the gap and above the vibrations, and the polarisability is by Clausius and Mossotti's relation. A single permittivity is a mean over directions, and the single index and the reflectance follow from the mean electronic permittivity. The principal indices are listed lowest first, and the birefringence is their spread.", "Tensors have x along a and y in the plane of a and b, and a Born tensor is that of the atom at its site's listed position, with a row for each direction of the field. An element's sites are numbered in the structure's order.", "The structure's stability wasn't tested in HSE06.", "The remaining notes are on the crystal's structure and ground state.", "The gap in r²SCAN is typically 20 to 30% too narrow, by our tests."], "structure": {"cell": {"a": 9.544, "b": 5.396, "c": 16.846, "beta": 102.96}, "sites": [["Na", "8f", -0.0011, 0.0948, 0.0983], ["Na", "8f", 0.1485, 0.3316, 0.7845], ["Na", "8f", 0.1837, 0.4731, 0.952], ["H", "8f", 0.0834, 0.1513, 0.2717], ["P", "8f", 0.1576, 0.3872, 0.6132], ["O", "4e", 0, 0.0425, 0.25], ["O", "8f", 0.0314, 0.4785, 0.6487], ["O", "8f", 0.1015, 0.2332, 0.5351], ["O", "8f", 0.2454, 0.3884, 0.0936], ["O", "8f", 0.2428, 0.2819, 0.3238]], "relaxed_in": "r²SCAN", "starting_structure": "a measured one from the Crystallography Open Database"}, "values": {"electronic_permittivity": 2.26, "refractive_index": 1.5, "principal_refractive_indices": [1.493, 1.494, 1.519], "birefringence": 0.026, "reflectance_below_the_gap": 0.04, "electronic_polarisability_Å3_per_formula_unit": 14.9, "electronic_permittivity_tensor": [[2.28, 0, 0.04], [0, 2.23, 0], [0.04, 0, 2.26]], "born_charges_e": [{"site": "Na1", "mean": 1.11, "tensor": [[1.11, 0, 0.02], [-0.03, 1.15, -0.03], [0.01, -0.05, 1.06]]}, {"site": "Na2", "mean": 1.08, "tensor": [[1.03, 0, -0.06], [0.03, 1.09, -0.03], [-0.04, 0.03, 1.11]]}, {"site": "Na3", "mean": 1.05, "tensor": [[1.06, 0.02, -0.03], [0.05, 1.04, 0.06], [-0.06, 0.04, 1.04]]}, {"site": "H", "mean": 0.65, "tensor": [[0.93, 0.31, 0.34], [0.19, 0.39, 0.13], [0.43, 0.24, 0.62]]}, {"site": "P", "mean": 3.01, "tensor": [[3.03, -0.11, 0.09], [0, 2.92, -0.02], [0.02, -0.06, 3.09]]}, {"site": "O1", "mean": -1.22, "tensor": [[-1.51, 0, -0.29], [0, -0.93, 0], [-0.41, 0, -1.2]]}, {"site": "O2", "mean": -1.54, "tensor": [[-2.0, 0.31, 0.32], [0.27, -1.27, -0.09], [0.3, -0.07, -1.36]]}, {"site": "O3", "mean": -1.55, "tensor": [[-1.24, -0.06, -0.17], [-0.06, -1.46, -0.42], [-0.12, -0.44, -1.96]]}, {"site": "O4", "mean": -1.56, "tensor": [[-1.55, 0.47, 0.1], [0.46, -1.86, -0.17], [0.12, -0.18, -1.26]]}, {"site": "O5", "mean": -1.64, "tensor": [[-1.63, 0.23, -0.48], [0.2, -1.54, 0.32], [-0.47, 0.35, -1.75]]}]}, "measured": ["Measured on Na6(PO4)2(H2O)1 (phase not stated): refractive index 1.499 (at 589 nm, in the basal plane)."], "ground_state": {"method": "r²SCAN", "program": "dft", "energy_above_hull_meV_per_atom": 0, "magnetic_order": "none"}, "run_times": {"this_property": ["HSE06 single point (38 atoms, 9 k-points): 42 s on 16 vCPUs (Intel Xeon).", "HSE06 DFPT permittivity and Born charges with their ground state (38 atoms, 9 k-points): 5.2 min on 16 vCPUs (Intel Xeon).", "Together these used 95 vCPU-minutes."]}}